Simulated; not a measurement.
{"formula": "LaCo2Al2B", "space_group": "P4/mmm", "property": "magnetic ground state among collinear orders", "method": {"name": "r²SCAN", "program": "dft", "known_error": "On metals of V to Ni other than oxides and halides in our tests, it told rightly whether a magnet has a net moment or is an antiferromagnet in 82 of 96, made strong magnets' net moments 14% too large on average, and gave moments to 13 of 22 that have no magnetic order. Its competing phases and elements may have used any of our builds. Put on one zero, their energies agreed within 0.13 meV per atom in nine of ten, but about one magnetic run in fifty ended in another state."}, "notes": ["The moments are spins alone, and a site's is that within a sphere whose radius is about 0.4 of its atom's shortest bond.", "The polarisation is averaged over about 0.1 eV.", "Moments that are too large can reverse the polarisation's sign, as they do in iron.", "r²SCAN puts the magnetic metals Cr, Fe and Co too low in energy beside many of their compounds, so one that has been made can seem unstable, most of all where that element is among its competing phases.", "In our tests r²SCAN made most magnetic metals' net moments too large, a few by over half. A weak moment can be several times too large, and even a large one may not be real."], "caution": "Some of these results are doubtful; see the notes after them.", "structure": {"cell": {"a": 4, "c": 5.732}, "sites": [["La", "1a", 0, 0, 0], ["Co", "2e", 0, 0.5, 0.5], ["Al", "2h", 0.5, 0.5, 0.2591], ["B", "1b", 0, 0, 0.5]], "relaxed_in": "r²SCAN", "starting_structure": "a calculated one from the Alexandria database"}, "values": {"magnetic_order": "ferromagnetic", "kind_of_order_is_decided_in_this_method": false, "net_moment_μB_per_formula_unit": 1.57, "magnetisation_T": 0.2, "site_moments_μB": {"La": 0.04, "Co": 0.78, "B": -0.03}, "spin_polarisation_at_fermi_level_percent": 25, "list_of_orders": [{"order": "parallel spins", "energy_meV_per_magnetic_atom": 0}, {"order": "spins opposed in none of the Co–Co pairs at 2.83 Å, none at 4.00 Å and all at 5.73 Å", "energy_meV_per_magnetic_atom": 0.2}, {"order": "spins opposed in 1/4 of the Co–Co pairs at 2.83 Å, half at 4.00 Å and none at 5.73 Å", "energy_meV_per_magnetic_atom": 53}, {"order": "spins opposed in half of the Co–Co pairs at 2.83 Å, all at 4.00 Å and none at 5.73 Å", "energy_meV_per_magnetic_atom": 56}, {"order": "spins opposed in all of the Co–Co pairs at 2.83 Å, none at 4.00 Å and none at 5.73 Å (0.6 μB on Co)", "energy_meV_per_magnetic_atom": 129}]}, "ground_state": {"method": "r²SCAN", "program": "dft", "energy_above_hull_meV_per_atom": 104}, "notes_on_the_results": {"notes": ["By their coarse meshes of k-points, the list's energies can be several meV off.", "The magnetic order is undecided, since the lowest states are too close to rank with confidence. One of them has opposed spins and no net moment, and the values are for another.", "This is the lowest state found from ten collinear starts. The list's distances and energies, per Co, are from rougher runs with fewer k-points, on the structure relaxed from parallel spins. With the full k-points, and relaxed only where that promised a gain, the best other state lies 1.3 meV per Co higher. The list leaves out further states, from +65 up."]}}